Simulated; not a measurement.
{"formula": "Cs2SnI6", "space_group": "Fm-3m", "property": "the electronic and static permittivities, Born charges and optical vibrations at Γ", "method": {"name": "the dielectric response, starting from the crystal as relaxed in HSE06+D3", "program": "our DFT code", "run_in": "HSE06+D3", "as_run": ["Our DFT code calculated the response to a field and the vibrations at Γ by perturbation theory in HSE06+D3, for the relaxed crystal. The force constants come from a coarser k-mesh than usual, and are corrected by the change that r²SCAN shows between the two."], "by_quantity": ["birefringence: HSE06+D3, of the electrons alone, at long wavelengths; in size", "refractive index: HSE06+D3, of the electrons alone, at long wavelengths"], "in_general": "Perturbation theory gives the electronic permittivity and, except in most magnets, the Born charges. Where it can't take the ground state's functional, another stands in. Harmonic vibrations give the ions' part. Against measurements, r²SCAN's electronic permittivity was typically 5% off (HSE06's 2%), at worst 31% high or 66% low, and the top frequency 3%. Across 120 crystals, r²SCAN's static permittivity was typically 4% off below 20, and 21% above. Our DFT code gives the electrons' response and force constants. A repeat uses VASP. Our own scripts take slopes where runs give only forces or Berry phases, impose symmetry and sum rules, find the modes, and apply Gonze and Lee's formulas."}, "notes": ["Our DFT code calculated the response to a field and the vibrations at Γ by perturbation theory in HSE06+D3, for the relaxed crystal. The force constants come from a coarser k-mesh than usual, and are corrected by the change that r²SCAN shows between the two."], "caution": "Some of these results are doubtful; see the notes after them.", "structure": {"cell": {"a": 11.464}, "sites": [["Cs", "8c", 0.25, 0.25, 0.25], ["Sn", "4a", 0, 0, 0], ["I", "24e", 0.2481, 0, 0]], "relaxed_in": "HSE06+D3", "starting_structure": "a measured one from the Crystallography Open Database"}, "values": {"electronic_permittivity": 4.42, "static_permittivity": 7.4, "refractive_index": 2.102, "birefringence": 0, "lowest_optical_vibration_at_Γ_in_cm⁻¹": 17, "highest_vibration_at_Γ_without_the_longitudinal_shift_in_cm⁻¹": 171, "highest_vibration_at_Γ_with_the_longitudinal_shift_in_cm⁻¹": 187}, "notes_on_the_results": {"notes": ["Electronic permittivity ε∞, with the ions held: 4.42. Well below the gap and above the vibrations, the mean gives a refractive index of 2.102.", "Born charges in e, as means over directions: Cs +1.38, Sn +3.84, I −1.10 (principal values −1.95, −0.67 and −0.67).", "Static permittivity, with the ions free and the cell held: 7.37. Of the 2.95 that the ions add to the mean, 1.92 comes from the vibration at 46 cm⁻¹ (kinetic energy 74% Cs and 20% I) and 0.82 from that at 171 cm⁻¹ (68% Sn and 32% I). The polar vibrations' mean frequency, weighted by what each adds and taken over inverse squares, is 56 cm⁻¹.", "Optical vibrations at Γ, without the longitudinal shift, in cm⁻¹: 17 (×3), 40 (×3), 46* (×3), 53 (×3), 79 (×3), 85* (×3), 97 (×2), 136, 171* (×3). Those marked * are infrared-active. The lowest one's kinetic energy is 100% I, and the highest one's 68% Sn and 32% I. With the field that a long polar wave brings, the highest frequency in any direction is 187 cm⁻¹.", "The lowest frequency is too near zero to tell whether the crystal would distort, since for such a vibration a real one under 20 cm⁻¹ can't be told from an imaginary one."], "on_the_method": {"caveats": ["The lowest frequency is too near zero to tell whether the crystal would distort, since for such a vibration a real one under 20 cm⁻¹ can't be told from an imaginary one."]}}, "run_times": {"this_calculation": ["Our DFT code, HSE06+D3 DFPT Γ-point phonons with their ground state (9 atoms, 3×3×3 k-mesh): 2.2 min on 32 vCPUs (Intel Xeon).", "Our DFT code, r²SCAN DFPT Γ-point phonons with their ground state (9 atoms, 3×3×3 k-mesh): 54 s on 4 vCPUs (Intel Xeon).", "Our DFT code, r²SCAN DFPT Γ-point phonons with their ground state (9 atoms, 5×5×5 k-mesh): 98 s on 16 vCPUs (Intel Xeon).", "Our DFT code, HSE06 single point (9 atoms, 3×3×3 k-mesh): 11 s on 16 vCPUs (AMD EPYC).", "Our DFT code, HSE06 DFPT permittivity and Born charges with their ground state (9 atoms, 3×3×3 k-mesh, 6×6×6 k-mesh for the field's response in a reduced basis, 2×2×2 k-mesh for the exact exchange in that response): 13 min on 32 vCPUs (Intel Xeon).", "Together these used 8.6 vCPU-hours."]}}